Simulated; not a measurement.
{"formula": "Rb2LiFeAs2", "space_group": "Ibam", "property": "orbital make-up of the electronic states", "method": {"name": "r²SCAN+rVV10, with Löwdin's projections of the states", "program": "our DFT code", "known_error": "In our tests on 61 crystals, our DFT code and VASP agreed within 0.05 eV on a centre and 1 point on a share nine times in ten, but another choice of orbitals often changes a share by 10 to 60% of itself, and typically moves a centre by 0.1 eV, or by 0.3 for an early metal's d and 0.7 for a metal's p."}, "notes": ["Our DFT code projects the states on free atoms' orbitals, made orthogonal by Löwdin's method, and our own script averages over energy, so counts and shares are approximate.", "A shell's centre is the mean energy of the middle 80% of its filled states, over all its element's atoms, and its marks are the means around their 10% and 90% points. Its count includes its share of the bonds, so a formally empty shell has one too.", "Energies are from the valence-band top, and states are counted down to −12 eV, or −17 for Rb 4p, As 4s and As 4p. A shell may have gaps between its marks, so its centre is a mean and needn't be a level. Weight in a distant band can pull a mark far out, and the centre too.", "The shares of the highest filled and the lowest empty state are means over any states that are degenerate with them. Those within 0.3 eV can differ, since a flatter band nearby can outweigh that state.", "The rest of the states lies in shells that aren't named, such as most elements' outer s, or in no orbital, as between the atoms. Most metals' empty p shells aren't projected on, so their neighbours' counts and shares take in part of that weight.", "These states are calculated without spin–orbit coupling, which would split Rb 4p.", "The remaining notes are on the crystal's structure and ground state.", "r²SCAN's large moments can open a gap in a chalcogenide or pnictide of Fe, Co or Ni that is really a metal, as FeSe is, though a real gap may also be over twice as wide.", "r²SCAN+rVV10 can choose the wrong magnetic order, or give one to a crystal that really has none."], "caution": "The crystal's structure or ground state is in some doubt; see the notes after the results.", "structure": {"cell": {"a": 6.346, "b": 15.608, "c": 6.177}, "sites": [["Rb", "8j", 0.2247, 0.175, 0], ["Li", "4a", 0, 0, 0.25], ["Fe", "4b", 0.5, 0, 0.25], ["As", "8j", 0.2193, 0.4162, 0]], "relaxed_in": "r²SCAN+rVV10", "starting_structure": "a calculated one from the Alexandria database"}, "values": {"filled_shells": {"Rb 4p": {"electrons_per_atom": 6.0, "centre_eV": -12.27, "lower_mark_eV": -12.6, "upper_mark_eV": -11.9}, "Fe 3d": {"electrons_per_atom": 6.4, "centre_eV": -3.47, "lower_mark_eV": -4.4, "upper_mark_eV": -1.2}, "As 4s": {"electrons_per_atom": 1.7, "centre_eV": -10.11, "lower_mark_eV": -11.0, "upper_mark_eV": -8.3}, "As 4p": {"electrons_per_atom": 4.5, "centre_eV": -1.93, "lower_mark_eV": -3.8, "upper_mark_eV": -0.5}}, "shares_within_0.3_eV_of_the_valence_band_top_percent": {"As 4p": 78, "Fe 3d": 12, "the rest": 10}, "shares_within_0.3_eV_of_the_conduction_band_bottom_percent": {"Fe 3d": 66, "As 4p": 17, "As 4s": 2, "the rest": 15}, "shares_of_the_highest_filled_state_percent": {"As 4p": 82, "Fe 3d": 9, "the rest": 9}, "shares_of_the_lowest_empty_state_percent": {"Fe 3d": 61, "As 4p": 18, "As 4s": 2, "the rest": 19}}, "ground_state": {"method": "r²SCAN+rVV10", "program": "our DFT code", "energy_above_hull_meV_per_atom": 0, "magnetic_order": "antiferromagnetic"}, "notes_on_the_results": {"notes": ["The highest energy at which Rb 4p holds most of the states is −12.02 eV, and the next band begins 1.10 eV above that.", "The remaining notes are on the crystal's structure and ground state.", "The crystal's relaxation moved far from the starting structure.", "The crystal's strongest bonds, judged by their lengths, formed layers before its relaxation, and now form a three-dimensional network."]}, "run_times": {"this_property": ["Our DFT code, r²SCAN+rVV10 single point with density of states (24 atoms, 5×5×5 k-mesh, 10×10×10 k-mesh for the density of states, spin-polarised): 8.6 min on 16 vCPUs (Intel Xeon)."]}}